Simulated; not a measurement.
{"series": "Core levels after adsorption of the compounds MCl5 on amorphous Al₂O₃ with 7.2 OH per nm²", "what_changes": "the central atom M", "about": "These values are gathered from the members' own records, and the series may have further members that aren't given here. A pair of members is compared in the methods that have both. The methods disagree on it if two put it in opposite orders, each by more than any stated margin, and it's otherwise too close to tell if one is within that margin. Signs are counted likewise. A percentage is null where the mean size is within the margin. Agreement between methods doesn't show that they're right.", "quantities": [{"quantity": "shift of the named atom's line from the free molecule's, in eV", "methods_and_checks": ["Plane-wave PAW DFT in VASP 6.6.1, as the difference of total energies with and without a core hole, corrected on a surface for the hole's periodic images. Each functional takes the same structure, which r²SCAN+rVV10 in our DFT code relaxed, mostly from a learned potential's proposal. Each element's binding energies are tied to one measured line, so the functionals' agreement on their size shows little, and it's their changes between members that test them. The runs have a frozen core, and on our test molecules r²SCAN's 2p shifts of Al, Si, P and S were on average 6 to 7% larger than all-electron PySCF's, by up to 0.6 eV, and some metals' were off by as large a share or more. A small shift whose initial- and final-state parts nearly cancel can be off by a larger one. A member with unlike atoms of an element gives the sort that its note names. Unless the quantity names an element, that atom can be of another element from one member to the next, as the one that binds comes first. Outside metals each face has its own zero, its vacuum level, so a change of binding energy between faces includes that of their potentials, and spectra wouldn't show it as it stands. Members can differ in their site and coverage, and their own records have the known errors."], "members": [{"member": "NbCl5", "note": "3d5/2 of Nb in NbCl5, bonded to 5 Cl, and to O of the surface; counted from free NbCl5's Nb bonded to 5 Cl; its own record has a doubt; its sort is unchecked against measurements. Its energy was slow to settle, probably as electrons drifted into a level that the hole pulls down, so every functional's value may include some or all of that transfer. Its values, but for PBEsol's, are from a second start, which stops sooner, with less transfer of electrons, and where a transfer is real the first may be the better.", "r²SCAN": -1.65, "HSE06": -1.52, "PBEsol": -1.77}, {"member": "TaCl5", "note": "4f7/2 of Ta in TaCl5, bonded to 5 Cl, and to O of the surface; counted from free TaCl5's Ta bonded to 5 Cl; its sort is unchecked against measurements", "r²SCAN": -2.6, "HSE06": -2.59, "PBEsol": -2.64}], "agreement": {"margin": 0.1, "all methods": {"on_each_member's_sign": {"agree": 2, "disagree": 0}, "on_each_pair's_order": {"agree": 1, "disagree": 0}}, "HSE06 against r²SCAN": {"on_each_member's_sign": {"agree": 2, "disagree": 0}, "on_each_pair's_order": {"agree": 1, "disagree": 0}, "mean_difference": 0.07, "mean_absolute_difference_as_percent_of_the_mean_size": 3.3, "mean_absolute_difference_in_changes_between_members_as_percent_of_their_mean_size": 12.6}, "PBEsol against r²SCAN": {"on_each_member's_sign": {"agree": 2, "disagree": 0}, "on_each_pair's_order": {"agree": 1, "disagree": 0}, "mean_difference": -0.08, "mean_absolute_difference_as_percent_of_the_mean_size": 3.8, "mean_absolute_difference_in_changes_between_members_as_percent_of_their_mean_size": 8.4}}}, {"quantity": "Cl 2p3/2 binding energy from the clean face's vacuum level, in eV", "methods_and_checks": ["Plane-wave PAW DFT in VASP 6.6.1, as the difference of total energies with and without a core hole, corrected on a surface for the hole's periodic images. Each functional takes the same structure, which r²SCAN+rVV10 in our DFT code relaxed, mostly from a learned potential's proposal. Each element's binding energies are tied to one measured line, so the functionals' agreement on their size shows little, and it's their changes between members that test them. The runs have a frozen core, and on our test molecules r²SCAN's 2p shifts of Al, Si, P and S were on average 6 to 7% larger than all-electron PySCF's, by up to 0.6 eV, and some metals' were off by as large a share or more. A small shift whose initial- and final-state parts nearly cancel can be off by a larger one. A member with unlike atoms of an element gives the sort that its note names. Unless the quantity names an element, that atom can be of another element from one member to the next, as the one that binds comes first. Outside metals each face has its own zero, its vacuum level, so a change of binding energy between faces includes that of their potentials, and spectra wouldn't show it as it stands. Members can differ in their site and coverage, and their own records have the known errors."], "members": [{"member": "NbCl5", "note": "2p3/2 of Cl in NbCl5, bonded to Nb; its sort is unchecked against measurements", "r²SCAN": 204.05, "HSE06": 204.14, "PBEsol": 204.01}, {"member": "MoCl5", "note": "2p3/2 of Cl in MoCl5, bonded to Mo; the mean of 4 at 203.77 and 1 at 204.35 in r²SCAN; its own record has a doubt; its sort is unchecked against measurements. At least one line's energy was slow to settle, probably as electrons drifted into a level that the hole pulls down, so every functional's value may include some or all of that transfer. At least one line's values, but for PBEsol's, are from a second start, which stops sooner, with less transfer of electrons, and where a transfer is real the first may be the better.", "HSE06": 204.0, "PBEsol": 203.83}, {"member": "TaCl5", "note": "2p3/2 of Cl in TaCl5, bonded to Ta; the mean of 1 at 202.73 and 4 at 203.28 in r²SCAN; its sort is unchecked against measurements", "r²SCAN": 203.17, "HSE06": 203.17, "PBEsol": 203.16}]}, {"quantity": "shift from the substrate's own line, of a surface atom that the species has changed, in eV", "methods_and_checks": ["Plane-wave PAW DFT in VASP 6.6.1, as the difference of total energies with and without a core hole, corrected on a surface for the hole's periodic images. Each functional takes the same structure, which r²SCAN+rVV10 in our DFT code relaxed, mostly from a learned potential's proposal. Each element's binding energies are tied to one measured line, so the functionals' agreement on their size shows little, and it's their changes between members that test them. The runs have a frozen core, and on our test molecules r²SCAN's 2p shifts of Al, Si, P and S were on average 6 to 7% larger than all-electron PySCF's, by up to 0.6 eV, and some metals' were off by as large a share or more. A small shift whose initial- and final-state parts nearly cancel can be off by a larger one. A member with unlike atoms of an element gives the sort that its note names. Unless the quantity names an element, that atom can be of another element from one member to the next, as the one that binds comes first. Outside metals each face has its own zero, its vacuum level, so a change of binding energy between faces includes that of their potentials, and spectra wouldn't show it as it stands. Members can differ in their site and coverage, and their own records have the known errors."], "members": [{"member": "NbCl5", "note": "1s of surface O bonded to H and Al, and to Nb of the species; its sort is unchecked against measurements", "r²SCAN": 1.33, "HSE06": 1.4, "PBEsol": 1.26}, {"member": "MoCl5", "note": "1s of surface O bonded to H and Al, and to Mo of the species; its sort is unchecked against measurements", "r²SCAN": 1.31, "HSE06": 1.41, "PBEsol": 1.24}, {"member": "TaCl5", "note": "1s of surface O bonded to Al, and to Ta of the species; its sort is unchecked against measurements", "r²SCAN": -0.73, "HSE06": -0.72, "PBEsol": -0.69}], "agreement": {"margin": 0.1, "all methods": {"on_each_member's_sign": {"agree": 3, "disagree": 0}, "on_each_pair's_order": {"agree": 2, "disagree": 0, "too_close_to_tell": 1}}, "HSE06 against r²SCAN": {"on_each_member's_sign": {"agree": 3, "disagree": 0}, "on_each_pair's_order": {"agree": 2, "disagree": 0, "too_close_to_tell": 1}, "mean_difference": 0.06, "mean_absolute_difference_as_percent_of_the_mean_size": 5.3, "mean_absolute_difference_in_changes_between_members_as_percent_of_their_mean_size": 4.4}, "PBEsol against r²SCAN": {"on_each_member's_sign": {"agree": 3, "disagree": 0}, "on_each_pair's_order": {"agree": 2, "disagree": 0, "too_close_to_tell": 1}, "mean_difference": -0.0333, "mean_absolute_difference_as_percent_of_the_mean_size": 5.3, "mean_absolute_difference_in_changes_between_members_as_percent_of_their_mean_size": 5.3}}}]}